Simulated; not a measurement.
{"formula": "C7H5Cl2NS", "space_group": "P2_1/c", "property": "orbital make-up of the electronic states", "method": {"name": "r²SCAN+rVV10, with Löwdin's projections of the states", "program": "our DFT code", "known_error": "In our tests on 61 crystals, our DFT code and VASP agreed within 0.05 eV on a centre and 1 point on a share nine times in ten, but another choice of orbitals often changes a share by 10 to 60% of itself, and typically moves a centre by 0.1 eV, or by 0.3 for an early metal's d and 0.7 for a metal's p."}, "notes": ["Our DFT code projects the states on free atoms' orbitals, made orthogonal by Löwdin's method, and our own script averages over energy, so counts and shares are approximate.", "A shell's centre is the mean energy of the middle 80% of its filled states, over all its element's atoms, and its marks are the means around their 10% and 90% points. Its count includes its share of the bonds, so a formally empty shell has one too.", "Energies are from the valence-band top, and states are counted down to −12 eV. A shell may have gaps between its marks, so its centre is a mean and needn't be a level. Weight in a distant band can pull a mark far out, and the centre too.", "The shares of the highest filled and the lowest empty state are means over any states that are degenerate with them. Those within 0.3 eV can differ, since a flatter band nearby can outweigh that state.", "The rest of the states lies in shells that aren't named, such as most elements' outer s, or in no orbital, as between the atoms.", "The remaining notes are on the crystal's structure and ground state.", "In a crystal of molecules, the gap in r²SCAN+rVV10 was typically 35 to 45% narrower than by G₀W₀ in our tests."], "caution": "Some of these results are doubtful; see the notes after them.", "values": {"filled_shells": {"C 2p": {"electrons_per_atom": 2.7, "centre_eV": -5.32, "lower_mark_eV": -10.0, "upper_mark_eV": -1.2}, "H 1s": {"electrons_per_atom": 0.6, "centre_eV": -6.41, "lower_mark_eV": -10.5, "upper_mark_eV": -3.5}, "N 2p": {"electrons_per_atom": 3.6, "centre_eV": -6.7, "lower_mark_eV": -11.0, "upper_mark_eV": -1.1}, "S 3p": {"electrons_per_atom": 4.3, "centre_eV": -1.41, "lower_mark_eV": -4.9, "upper_mark_eV": -0.1}, "Cl 3p": {"electrons_per_atom": 5.0, "centre_eV": -3.53, "lower_mark_eV": -6.8, "upper_mark_eV": -1.7}}, "shares_within_0.3_eV_of_the_valence_band_top_percent": {"S 3p": 76, "C 2p": 9, "N 2p": 5, "H 1s": 4, "Cl 3p": 4, "the rest": 2}, "shares_within_0.3_eV_of_the_conduction_band_bottom_percent": {"C 2p": 64, "S 3p": 19, "N 2p": 7, "Cl 3p": 2, "H 1s": 1, "the rest": 7}, "shares_of_the_highest_filled_state_percent": {"S 3p": 77, "C 2p": 9, "Cl 3p": 5, "N 2p": 5, "H 1s": 4, "the rest": 1}, "shares_of_the_lowest_empty_state_percent": {"C 2p": 66, "S 3p": 19, "N 2p": 5, "Cl 3p": 1, "H 1s": 1, "the rest": 7}}, "structure": {"cell": {"a": 7.416, "b": 15.575, "c": 7.862, "beta": 115.65}, "sites": [["C", "4e", 0.0066, 0.0437, 0.2834], ["C", "4e", 0.0473, 0.0397, 0.7809], ["C", "4e", 0.0979, 0.6125, 0.3277], ["C", "4e", 0.2103, 0.0559, 0.9549], ["C", "4e", 0.2539, 0.5987, 0.5045], ["C", "4e", 0.3086, 0.5151, 0.5654], ["C", "4e", 0.3134, 0.1975, 0.9144], ["H", "4e", 0.0546, 0.6773, 0.2765], ["H", "4e", 0.1324, 0.0545, 0.4188], ["H", "4e", 0.29, 0.1744, 0.7753], ["H", "4e", 0.3147, 0.1541, 0.159], ["H", "4e", 0.3328, 0.6517, 0.5954], ["N", "4e", 0.2764, 0.1395, 0.0197], ["S", "4e", 0.3953, 0.2037, 0.4795], ["Cl", "4e", 0.0988, 0.6232, 0.8547], ["Cl", "4e", 0.4965, 0.5036, 0.2157]], "relaxed_in": "r²SCAN+rVV10", "starting_structure": "a measured one from the Crystallography Open Database"}, "ground_state": {"method": "r²SCAN+rVV10", "program": "our DFT code", "energy_above_hull_meV_per_atom": 305, "magnetic_order": "none"}, "notes_on_the_results": {"notes": ["What a shell has below the lowest energy that is counted, as in the 2s bands of N, O and F, is left out, so its count can be short. That limit may run through a band here, so the marks and centres of H 1s and N 2p may depend on it.", "The remaining notes are on the crystal's structure and ground state.", "Its volume ends 6% smaller than in the measured structure from which it began. The calculation leaves out thermal and zero-point expansion."]}, "run_times": {"this_property": ["Our DFT code, r²SCAN+rVV10 single point with density of states (64 atoms, 48 k-points, 288-point k-mesh for the density of states): 3.4 min on 16 vCPUs (AMD EPYC)."]}}